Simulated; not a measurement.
{"formula": "Ba6AuN3", "space_group": "P2_1/m", "property": "magnetic ground state among collinear orders", "method": {"name": "r²SCAN+rVV10", "program": "dft", "known_error": "On metals with no moment on V to Ni or in an f shell in our tests, it told rightly whether a magnet has a net moment or is an antiferromagnet in 4 of 7, gave moments to 7 of 18 that have no magnetic order, and made weak magnets' moments several times too large. Its competing phases and elements may have used any of our builds. Put on one zero, their energies agreed within 0.13 meV per atom in nine of ten, but about one magnetic run in fifty ended in another state."}, "notes": ["The moments are spins alone, and a site's is that within a sphere whose radius is about 0.4 of its atom's shortest bond.", "The values with spin–orbit coupling rest on a further run, with no atom moved and the spins started along c. All the others leave it out."], "caution": "Some of these results are doubtful; see the notes after them.", "structure": {"cell": {"a": 11.379, "b": 3.948, "c": 14.644, "beta": 107.24}, "sites": [["Ba", "2e", 0.0128, 0.25, 0.2796], ["Ba", "2e", 0.1449, 0.25, 0.5501], ["Ba", "2e", 0.4717, 0.25, 0.2277], ["Ba", "2e", 0.6327, 0.25, 0.0727], ["Ba", "2e", 0.697, 0.25, 0.6168], ["Ba", "2e", 0.8152, 0.25, 0.8875], ["Au", "2e", 0.1172, 0.25, 0.9128], ["N", "2e", 0.2381, 0.25, 0.2518], ["N", "2e", 0.5381, 0.25, 0.8915], ["N", "2e", 0.9183, 0.25, 0.5805]], "relaxed_in": "r²SCAN+rVV10", "starting_structure": "a calculated one from the Alexandria database"}, "values": {"magnetic_order": "ferromagnetic", "kind_of_order_is_decided_in_this_method": false, "net_moment_μB_per_formula_unit": 0.44, "magnetisation_T": 0.016, "site_moments_μB": {"Au": 0.04}, "spin_polarisation_at_fermi_level_percent": -12, "with_spin_orbit": {"net_spin_moment_μB_per_formula_unit": 0.29}, "without_it_on_the_same_k_points": {"net_spin_moment_μB_per_formula_unit": 0.29}, "list_of_orders": [{"order": "parallel spins", "energy_meV_per_magnetic_atom": 0}, {"order": "no moments", "energy_meV_per_magnetic_atom": 24}]}, "ground_state": {"method": "r²SCAN+rVV10", "program": "dft", "energy_above_hull_meV_per_atom": 39}, "notes_on_the_results": {"notes": ["By their coarse meshes of k-points, the list's energies can be several meV off.", "The polarisation is averaged over about 0.1 eV, and is negative since it favours the minority spin.", "The magnetic order is undecided, since no order with opposed spins was tried. The values are for parallel spins. DFT often gives a metal weak moments that the real one lacks, so this one's may not be real.", "This is the lowest state found from two collinear starts. The list's distances and energies, per Au, are from rougher runs with fewer k-points, on the structure relaxed from parallel spins. With the two compared states relaxed and with the full k-points, the best other state lies 28 meV per Au higher. Most of the moment lies outside the spheres of the atoms that count as magnetic, so these energies aren't couplings between those atoms' spins.", "Its states at the Fermi level have no value with spin–orbit coupling, since the ground state and the further runs with it and without it don't all have the same net moment, which may or may not be the coupling's doing."]}}